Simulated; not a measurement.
{"material": "amorphous Ta₅₄Nb₃₆Si₁₀ oxide", "nominal_atomic_percent": {"Nb": 10.43, "O": 71.01, "Si": 2.9, "Ta": 15.65}, "how_its_cells_were_made": "The learned potential PET-MAD-S 1.6 cooled 6 melts of about 100 atoms (starting temperature 3900 to 4400 K) at 87 to 98 K/ps, with its pressure corrected to DFT's, to 45% of their starting temperature, and then to 300 K in a few ps. VASP, in r²SCAN+rVV10 without spin, then relaxed each glass's atoms and volume at 0 K. Springs kept the hot anions from pairing. So fast a quench leaves more disorder than a real glass has, and the composition may really crystallise or unmix.", "cell": "Number 1 of 6. One cell's values scatter about the glass's.", "atoms_in_the_cell": {"Nb": 10, "O": 71, "Si": 3, "Ta": 16}, "structure": {"method": "A learned potential's quench, last relaxed in r²SCAN+rVV10 by our DFT code.", "cubic_cell_side_angstrom": 11.308, "positions_angstrom": {"Nb": [[11.3, 10.69, 1.16], [1.72, 7.57, 1.75], [5.96, 6.36, 8.44], [8.56, 10.86, 6.89], [8.19, 8.57, 1.77], [7.61, 7.7, 5.36], [9.56, 4.52, 4.92], [3.73, 0.28, 4.78], [8.27, 4.89, 1.59], [6.98, 2.16, 4.85]], "O": [[1.83, 7.14, 8.94], [5.87, 8.35, 4.91], [2.94, 1.35, 9.62], [8.82, 1.24, 8.0], [0.33, 0.0, 4.73], [0.48, 6.89, 2.89], [10.68, 2.79, 4.72], [4.13, 0.97, 6.41], [1.7, 10.07, 9.94], [9.07, 10.34, 8.85], [1.07, 3.39, 10.29], [8.59, 9.09, 6.08], [4.81, 6.12, 4.04], [7.15, 4.83, 8.46], [7.7, 0.65, 0.08], [4.44, 10.11, 3.41], [3.03, 3.17, 0.6], [5.54, 1.48, 1.41], [7.84, 2.51, 3.4], [1.24, 0.59, 0.3], [4.06, 10.32, 8.15], [3.75, 7.88, 1.61], [2.69, 10.12, 5.38], [5.73, 0.72, 9.72], [8.15, 0.63, 5.47], [2.68, 7.68, 3.83], [7.71, 2.45, 9.73], [9.72, 3.73, 8.45], [5.57, 0.91, 4.1], [0.36, 8.23, 5.15], [1.26, 9.53, 1.86], [9.5, 4.75, 3.11], [3.36, 5.25, 9.91], [9.84, 9.33, 1.57], [5.86, 3.74, 4.92], [5.11, 10.19, 0.8], [2.2, 6.34, 6.38], [0.49, 0.6, 8.93], [10.73, 0.7, 2.37], [10.59, 10.46, 6.94], [8.38, 6.67, 1.15], [2.42, 1.36, 4.07], [1.08, 2.91, 2.46], [10.14, 1.98, 10.57], [7.08, 3.73, 0.61], [7.2, 8.87, 0.18], [4.18, 7.5, 8.12], [2.05, 4.9, 3.97], [6.81, 5.08, 2.84], [10.85, 8.27, 9.3], [6.38, 2.07, 7.28], [6.9, 7.38, 7.31], [0.87, 7.5, 0.07], [11.07, 5.69, 9.74], [6.02, 7.87, 2.16], [1.39, 9.43, 7.63], [4.76, 5.22, 7.46], [8.3, 5.91, 5.41], [5.84, 6.98, 10.26], [8.26, 7.94, 3.62], [6.7, 10.63, 7.42], [2.33, 5.69, 1.42], [9.72, 4.35, 0.42], [7.38, 10.32, 2.49], [3.84, 8.69, 10.45], [4.38, 3.86, 2.82], [11.02, 5.49, 5.43], [4.97, 3.11, 10.12], [10.38, 10.68, 10.74], [8.36, 3.32, 6.01], [2.49, 3.82, 8.06]], "Si": [[0.48, 7.09, 9.86], [5.48, 4.69, 3.67], [1.69, 0.44, 10.05]], "Ta": [[0.41, 1.66, 3.71], [5.75, 11.11, 2.28], [7.93, 3.19, 7.95], [3.04, 3.35, 10.01], [6.29, 2.2, 11.11], [0.83, 9.84, 5.8], [2.6, 4.06, 2.2], [2.99, 5.6, 8.01], [8.92, 0.74, 10.0], [5.36, 0.48, 7.96], [11.08, 10.09, 8.84], [3.06, 8.89, 8.79], [1.31, 6.41, 4.73], [5.32, 8.31, 0.31], [4.58, 7.93, 3.5], [10.61, 3.85, 10.15]]}}, "density": {"method": "The volume that VASP's r²SCAN+rVV10 gave after the learned potential's quench.", "known_error": "It was 4% from the measured density (root mean square) in 45 oxide glasses and dense films.", "g_per_cm3": 5.79}, "thermal_conductivity": {"method": "Calculated by the harmonic theory of Allen and Feldman, in r²SCAN+rVV10 without spin, by our plane-wave PAW DFT code. That relaxed the cell's atoms again at its volume, to 0.003 eV/Å, and found its force constants by perturbation theory, at 500 eV and Γ. They were interpolated to 4×4×4 wavevectors, with the long-ranged forces of the Born charges. A mode's diffusivity sums its couplings to the others by the heat flux, and we gave that sum's delta function a Gaussian's standard deviation of 1.1 meV, which is four spacings of the lower half of the modes. The modes have Bose–Einstein statistics, and the structure is frozen at every temperature. Anharmonicity, the long free paths of sound waves, any electrons' heat and a film's interfaces are left out.", "known_error": "It usually reads low, and it failed its check on films. For about 55 bulk oxide glasses at room temperature, it gave a median 0.8 of the measured value, and 0.65 to 1.1 for eight in ten. About a quarter of those were measured as diffusivities, which we multiplied by our own heat capacities. For 19 oxide and nitride films the median was 0.8 too, but that range was 0.5 to 1.6, and it predicted the changes between one laboratory's films no better than assuming none. In–Zn and In–Ga–Zn oxides read 0.45 to 0.75, and no oxide of Hf or Zr could be checked. Other temperatures are nearly unchecked, and the cold values can be much lower still, as Si₃N₄'s was at 100 K.", "at_300_k_w_per_m_k": 0.66, "along_x_y_and_z_at_300_k_w_per_m_k": [0.65, 0.703, 0.626], "by_temperature_w_per_m_k": {"100 K": 0.348, "150 K": 0.469, "200 K": 0.554, "250 K": 0.615, "300 K": 0.66, "400 K": 0.72, "500 K": 0.756, "600 K": 0.779}}, "dielectric_response": {"method": "Perturbation theory in r²SCAN+rVV10 by our DFT code, on a shifted 2×2×2 mesh, with the ions' part from the harmonic modes at Γ. One soft mode can dominate that part in a cell.", "known_error": "These weren't themselves checked against measurements. In 356 oxide cells both constants were a median 2% above those of a method in VASP, whose static constant erred by about 25% against measured oxides. That one was 1.6 to 1.8 times too high for five of nine films with much La or Zr, and only 0.4 to 0.6 of the four highest measured constants, those of Nb₂O₅, SrTa₂O₆, LaLuO₃ and a bismuth borate.", "electronic_dielectric_constant": 4.13, "static_dielectric_constant": 17.4, "mean_born_charges_e": {"Nb": 6.32, "O": -2.45, "Si": 3.93, "Ta": 6.2}}, "run_times": ["r²SCAN+rVV10 relaxation, perturbation theory with a field and Allen–Feldman sums in our DFT code (100 atoms): 561 s on 16 vCPUs (AMD EPYC)."]}